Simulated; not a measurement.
{"formula": "KMnAlH6", "space_group": "P-6m2", "property": "magnetic ground state among collinear orders", "method": {"name": "r²SCAN", "program": "dft", "known_error": "On insulators without a U in our tests, it told rightly whether a magnet has a net moment or is an antiferromagnet in 124 of 135, missed measured ordered moments by 0.4 μB on average, and gave an order to 9 of 22 that really have none. Its competing phases and elements may have used any of our builds. Put on one zero, their energies agreed within 0.13 meV per atom in nine of ten, but about one magnetic run in fifty ended in another state."}, "notes": ["The moments are spins alone, and a site's is that within a sphere whose radius is about 0.4 of its atom's shortest bond."], "caution": "Some of these results are doubtful; see the notes after them.", "structure": {"cell": {"a": 4.43, "c": 5.464}, "sites": [["K", "1a", 0, 0, 0], ["Mn", "1d", "1/3", "2/3", 0.5], ["Al", "1f", "2/3", "1/3", 0.5], ["H", "6n", 0.4847, 0.5153, 0.2946]], "relaxed_in": "r²SCAN", "starting_structure": "a calculated one from the Alexandria database"}, "values": {"magnetic_order": "antiferromagnetic", "kind_of_order_is_decided_in_this_method": true, "net_moment_μB_per_formula_unit": 0.0, "site_moments_μB": {"Mn": [0.59, -0.59]}, "list_of_orders_from_another_structure_or_filling": [{"order": "parallel spins (1.1 μB on Mn)", "energy_meV_per_magnetic_atom": 0}, {"order": "the ground state's order (spins opposed in 2/3 of the Mn–Mn pairs at 4.44 Å and all at 5.45 Å)", "energy_meV_per_magnetic_atom": 8.5}, {"order": "spins opposed in 2/3 of the Mn–Mn pairs at 4.44 Å and half at 5.45 Å", "energy_meV_per_magnetic_atom": 8.7}, {"order": "spins opposed in 2/3 of the Mn–Mn pairs at 4.44 Å and none at 5.45 Å", "energy_meV_per_magnetic_atom": 8.8}]}, "ground_state": {"method": "r²SCAN", "program": "dft", "energy_above_hull_meV_per_atom": 32}, "notes_on_the_results": {"notes": ["By their coarse meshes of k-points, the list's energies can be several meV off.", "The runs in the list of orders had another structure, spin state or filling of the orbitals than the ground state, so their energies don't measure the coupling of its spins.", "Spins are opposed in 2/3 of the Mn–Mn pairs at 4.43 Å and in all at 5.46 Å. The spins form alternating (101) layers, 3.1 Å apart.", "This is the lowest state found from ten collinear starts. The list's distances and energies, per Mn, are from rougher runs with fewer k-points, on the structure to which parallel spins first relaxed. With the two compared states relaxed and with the full k-points, this state lies 16.4 meV per Mn below parallel spins. The list leaves out further states, from +11.5 up. In the list, the state at 0 is a metal.", "Parallel spins gain 36 meV per Mn by a distortion that changes the crystal's symmetry, to which an opposed order led, and the comparison allows for that.", "In its magnetic order, a distortion strains the crystal by up to 2.6% and shifts atoms by up to 0.06 Å, which is averaged out in the structure that is given.", "Without a U, the gap in r²SCAN of a compound with moments on an open d shell can be several times too narrow."]}}